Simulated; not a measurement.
{"formula": "CrNi6Au", "space_group": "P4/mmm", "property": "magnetic moments under pressure", "method": {"name": "r²SCAN, from cells of slightly less and more volume with the shape and atoms relaxed, at 0 K", "program": "dft", "known_error": "In our tests of r²SCAN on three strongly magnetic metals, the net moment's fall with pressure was within 12% of the measured one in two of them, but three times too small in YFe₂, and in 29 crystals whose d ln m/d ln V was 1 or more, another meta-GGA found no magnetic order in half, and typically differed by a factor of two in the rest."}, "notes": ["The values leave out spin–orbit coupling.", "The remaining notes are on the crystal's structure and ground state.", "r²SCAN puts the magnetic metals Cr, Fe and Co too low in energy beside many of their compounds, so one that has been made can seem unstable, most of all where that element is among its competing phases.", "r²SCAN can give a metal moments that are too large, or that the real one lacks, and can choose the wrong order."], "values": {"log_moment_slope_with_log_volume": 2.14, "hydrostatic_bulk_modulus_GPa": 189}, "structure": {"cell": {"a": 3.59, "c": 7.225}, "sites": [["Cr", "1a", 0, 0, 0], ["Ni", "1c", 0.5, 0.5, 0], ["Ni", "1d", 0.5, 0.5, 0.5], ["Ni", "4i", 0, 0.5, 0.2373], ["Au", "1b", 0, 0, 0.5]], "relaxed_in": "r²SCAN", "starting_structure": "a guess, made by putting other elements into a known structure and scaling its cell"}, "ground_state": {"method": "r²SCAN", "program": "dft", "energy_above_hull_meV_per_atom": 108, "magnetic_order": "ferrimagnetic"}, "notes_on_the_results": {"notes": ["With 2% less and more volume (steps of 0.02 in ln V), and the shape and atoms relaxed, in the same magnetic order, the pressure changes by +3.97 and −3.58 GPa, which is a bulk modulus of 189 GPa. Each 1% of volume changes a by 0.32% and c by 0.36%.", "The integral of the spin density's size, which is 0.74 μB per atom, changes by −4.31% when squeezed and by +4.26% when stretched, so d ln m/d ln V is 2.14. The net moment changes by −0.115 and +0.114 μB per formula unit."]}, "run_times": {"this_property": ["r²SCAN relaxation in a fixed cell, 5 runs (16 atoms, 490 k-points, spin-polarised): from 37 s (2 steps) to 2.1 min (1 step) on 16 vCPUs (Intel Xeon), summing to 6.1 min."]}}